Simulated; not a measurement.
{"formula": "MgAu4Zn2", "space_group": "I4/mmm", "property": "relaxed structure and formation energy", "method": {"name": "r²SCAN", "program": "dft", "known_error": "On alloys and other crystals with few anions or none in our tests, it missed measured formation enthalpies by 0.05 eV per atom and volumes by 1.5% on average. Its competing phases and elements may have used any of our builds. Put on one zero, their energies agreed within 0.13 meV per atom in nine of ten, but about one magnetic run in fifty ended in another state."}, "notes": ["A learned potential took the relaxation's first steps, and DFT finished it. No distortion of lower symmetry was looked for, except any that an order of spins or orbitals brings, so the crystal may be unstable against one.", "The values with spin–orbit coupling rest on a further run, with no atom moved. All the others leave it out.", "The hull is built from a list of measured and predicted phases of these elements, in the same method. Most of those were relaxed by a learned potential and then loosely by DFT, which in a few left the potential's cell as it was.", "In our tests the cohesive energies of 22 transition metals missed by 0.4 eV per atom on average, and a compound carries its elements' errors in proportion.", "The states at the Fermi level are averaged over about 0.1 eV.", "The formation energy is relative to hcp Mg, fcc Au and hcp Zn.", "Our list of phases has no other structure of this formula, so none was compared."], "values": {"formation_energy_eV_per_atom": -0.271, "energy_above_hull_meV_per_atom": 68, "cohesive_energy_eV_per_atom": 2.89, "band_gap_eV": 0.0, "states_at_fermi_level_per_eV_per_atom": 0.26, "unenhanced_sommerfeld_coefficient_mJ_per_K2_per_mol_of_atoms": 0.62, "density_g_per_cm3": 12.69, "volume_Å3_per_atom": 17.63, "magnetic_order": "none", "formation_energy_with_spin_orbit_eV_per_atom": -0.276, "band_gap_with_spin_orbit_eV": 0.0, "states_at_fermi_level_with_spin_orbit_per_eV_per_atom": 0.27, "dimensions_of_bonding": 3, "is_polar": false, "nearest_neighbours_Å": {"Au–Zn": 2.73, "Mg–Au": 2.73}, "neighbours": {"Mg": "8 Au at 2.73 Å [cube]", "Au": "2 Mg at 2.73 Å, 4 Zn at 2.73 Å and 6 Au (2 at 2.81 and 4 at 3.31 Å)", "Zn": "8 Au at 2.73 Å and 2 Zn at 2.81 Å"}, "shortest_distances_of_other_pairs_Å": {"Mg–Zn": 3.31}, "lowest_mixture_of_other_formulas": [{"formula": "AuZn", "space_group": "P2_13", "share_of_atoms": 0.429, "formation_energy_eV_per_atom": -0.232, "structure_is_by_analogy": true}, {"formula": "MgAu2Zn", "space_group": "P6_3/mmc", "share_of_atoms": 0.286, "formation_energy_eV_per_atom": -0.431, "structure_is_from": "OQMD"}, {"formula": "MgAu3", "space_group": "Cmcm", "share_of_atoms": 0.286, "formation_energy_eV_per_atom": -0.409, "structure_is_from": "the Materials Project"}], "energy_above_that_mixture_meV_per_atom": 68}, "structure": {"cell": {"a": 6.629, "c": 5.616}, "sites": [["Mg", "2a", 0, 0, 0], ["Au", "8f", 0.25, 0.25, 0.25], ["Zn", "4c", 0, 0.5, 0]], "relaxed_in": "r²SCAN", "before_relaxation": {"source": "a calculated one from the Alexandria database", "space_group": "I4/mmm", "cell": {"a": 6.682, "c": 5.725}, "sites": [["Mg", "2a", 0, 0, 0], ["Au", "8f", 0.25, 0.25, 0.25], ["Zn", "4c", 0, 0.5, 0]]}}, "notes_on_the_results": {"notes": ["The AuZn in the mixture lies 10 meV per atom below a measured form, which is in space group Pm-3m (COD 1510322).", "No lower state came from starting with parallel spins."]}, "run_times": {"relaxation_and_ground_state": ["The learned potential PET-MAD, first guess at the structure, which DFT may not use (7 atoms): 16 s on 4 vCPUs (AMD EPYC).", "r²SCAN single point, 5 runs (7 atoms): from 7 s (72 k-points, spin-polarised) to 12 s (9×9×9 k-mesh) on 4 vCPUs, summing to 49 s.", "r²SCAN relaxation (7 atoms, 7×7×7 k-mesh, 6 steps): 18 s on 4 vCPUs (AMD EPYC).", "r²SCAN single point with band energies (7 atoms, 7×7×7 k-mesh, bands at 163 k-points): 30 s on 4 vCPUs (AMD EPYC).", "r²SCAN single point with density of states (7 atoms, 192 k-points, 1,536-point k-mesh for the density of states): 16 s on 4 vCPUs (Intel Xeon).", "r²SCAN+SOC single point with density of states (7 atoms, 192 k-points, 1,536-point k-mesh for the density of states): 12 s on 16 vCPUs (AMD EPYC).", "Together these used 12 vCPU-minutes."]}}